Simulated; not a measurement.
{"formula": "NaPr(SeO4)2", "space_group": "P-1", "property": "point defect", "of": {"defect": "Mg on Na's site"}, "method": {"name": "HSE06 supercell at one k-point, with the atoms held where r²SCAN left them after a search in PBEsol, and corrected for its size", "program": "VASP 6.6.1, with our DFT code for the band gap and the permittivities, and pydefect 0.10.1 for the correction"}, "notes": ["Charges from +1 to −1 were calculated, in a supercell of 72 atoms whose images lie 9.7 Å apart. There, at one mean-value k-point, away from Γ, VASP relaxed twelve defect structures with PBEsol, and then, with r²SCAN, the best at each charge that the defect held. A relaxation stops, often at its first step in the second functional, once it is predicted to gain under 4 meV more in the first or 8 meV in the second, and that gain is counted. One that runs out of steps may have up to 50 meV left. The size correction (after Kumagai and Oba) uses a static permittivity of 6.9 to 9.5 by axis.", "This Mg has its usual valence at a charge of +1, so at −1 the last electrons may be trapped on the host's atoms beside it, or lie in its own 3s shell. Only the nearest neighbours are listed, so longer bonds may be left out.", "The remaining notes are on the crystal's structure and ground state.", "Pr is calculated as trivalent, with its 4f electrons held in the core, so their moment and levels are left out. Its PAW file is pslibrary's, regenerated with an added f projector that was set by agreement with VASP.", "Pr's filled 4f level can really lie above the anions' bands, and narrow the gap greatly.", "The gap in r²SCAN is usually too narrow, unless a real 4f level lies inside it."], "caution": "Some of these results are doubtful; see the notes after them.", "structure": {"cell": {"a": 6.611, "b": 7.158, "c": 7.382, "alpha": 80.85, "beta": 82.91, "gamma": 89.58}, "sites": [["Na", "2i", 0.0723, 0.1915, 0.2171], ["Pr", "2i", 0.3566, 0.694, 0.3009], ["Se", "2i", 0.1339, 0.3146, 0.7162], ["Se", "2i", 0.4274, 0.7856, 0.7883], ["O", "2i", 0.0058, 0.8534, 0.3381], ["O", "2i", 0.0327, 0.5161, 0.2613], ["O", "2i", 0.2575, 0.2443, 0.8932], ["O", "2i", 0.2725, 0.7972, 0.9784], ["O", "2i", 0.2859, 0.7865, 0.6201], ["O", "2i", 0.3213, 0.3871, 0.5481], ["O", "2i", 0.4096, 0.0356, 0.2593], ["O", "2i", 0.4358, 0.4052, 0.1812]], "relaxed_in": "r²SCAN", "starting_structure": "a calculated one from the Materials Project"}, "values": {"host_band_gap_eV": 5.78, "stable_charges": [1, -1], "transition_levels": [{"charges": "+1/-1", "above_valence_band_eV": 3.54, "below_conduction_band_eV": 2.24}]}, "ground_state": {"method": "r²SCAN", "program": "our DFT code", "energy_above_hull_meV_per_atom": 0, "magnetic_order_without_4f_moments": "none"}, "notes_on_the_results": {"notes": ["VASP then ran HSE06 on three of the defect's structures and on the perfect cell, with the atoms held. Those are the states that were stable in r²SCAN or might become so, and the hybrid hasn't tested any other charge. The valence-band top is the perfect cell's highest level, moved by r²SCAN's step from its k-point to the true top, and the gap of 5.8 eV is HSE06's by our DFT code. The 4f electrons of Pr are held in the core, so any band edge, level or trapping that they would bring is left out.", "As the Fermi level rises through the gap, the defect's charge goes from +1 to −1. (+1/−1) lies 3.54 eV above the valence-band top and 2.24 eV below the conduction-band bottom. It takes more than one electron at once (negative U), and there the charge 0 lies 0.43 eV higher.", "Counting from the valence-band top, the study from r²SCAN's energies, in the same gap, has (+1/−1) at 3.54 eV.", "At a charge of +1, it has 5 O at 2.08 to 2.26 Å, where Na had 7 O at 2.41 to 2.84 Å (of which 3 O are now 3.33 to 3.46 Å away), and lies 0.9 Å off the site. At a charge of −1, it has 5 O at 1.95 to 2.34 Å, where Na had 7 O at 2.41 to 2.84 Å (of which 2 O are now 3.38 to 3.46 Å away), and lies 0.5 Å off the site, and one Se atom has moved 0.8 Å off its site.", "HSE06 often makes so wide a gap too narrow, by a few tenths of an eV or, in the widest, by over 2 eV, so levels may lie further from one edge or both than is given, and one just inside the true gap may be missed."], "on_the_method": {"known_error": "Twenty donors' levels were 0.13 eV from measured ones on average, but the eight deeper than 0.1 eV were 0.3 off and the worst 1.2."}}, "run_times": {"this_property": ["Our DFT code, r²SCAN single point (24 atoms, 36 k-points): 24 s on 4 vCPUs (AMD EPYC).", "Our DFT code, HSE06 single point (24 atoms, 16 k-points): 1.8 min on 16 vCPUs (AMD EPYC).", "Our DFT code, r²SCAN single point with band energies (24 atoms, 60 k-points, bands at 4 k-points): 10 s on 16 vCPUs (AMD EPYC).", "Our DFT code, r²SCAN DFPT Γ-point phonons, permittivity and Born charges with their ground state (24 atoms, 36 k-points, 4×4×4 k-mesh for the field's response in a reduced basis): 30 min on 16 vCPUs (AMD EPYC).", "pydefect, finite-size charge corrections, 12 runs: 2 to 3 s each on 4 vCPUs (AMD EPYC), summing to 27 s.", "Its runs, timed or not, include those on the perfect crystal, and the semilocal search for the defect's structures."]}}